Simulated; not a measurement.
{"material": "amorphous Hf₇₇Si₉Zr₉Ta₅ oxide", "family": "amorphous high-κ oxides", "design": {"base": "Hf", "second": "Ta", "second_percent": 5, "third": "Si", "third_percent": 9, "fourth": "Zr", "fourth_percent": 9, "nitrogen": 0}, "nominal_atomic_percent": {"Hf": 25.45, "O": 66.94, "Si": 2.98, "Ta": 1.65, "Zr": 2.98}, "method": "One cell of this glass, which learned potentials quenched from the melt and DFT then relaxed. One cell's values scatter about the glass's. Springs kept the hot anions from pairing. So fast a quench leaves more disorder than a real glass has, and the composition may really crystallise or unmix. VASP then calculated the cells in r²SCAN+rVV10 at one k-point, without spin. A learned potential proposes how the ions follow a strain or a field, and directions in which it slides are pinned. That can leave one cell's modulus a fifth too high. The moduli are Voigt's averages, an upper bound. Neighbours are counted within 1.32 times the cation's usual distance to its three nearest anions, and their means are over the cations. The mean bond length averages each kind of bond's median. The formation energy is from the elements' crystals and molecules, with no correction. The electrons' responses are plain r²SCAN's. The spectrum is of independent electrons on a finer mesh, with the empty bands raised by HSE06's shift. Tauc's line is fitted where α is 30,000 to 200,000 per cm, and no gap is given where it ends well below the cells' lowest transitions. The index is at 633 nm, from ε∞ in a finite field, with that spectrum's dispersion.", "check_against_measurements": {"summary": "Against measurements on dense films and bulk glasses of oxides and oxynitrides, this method's mean error, and its root-mean-square error in a change, were: density 1% low and 5% (45 cases); Young's modulus 18% low and 21% (29 cases); index 1% high and 3% (34 cases); dielectric constant κ 3% low and 37% (76 cases); Tauc gap 13% low and 23% (31 cases, and 1 with no value). Over amorphous materials of all sorts, they were 1% high and 2% for 50 bond lengths, and 1% high and 13% for 53 coordination numbers. No formation energy or thermal conductivity was compared.", "properties": {"density": {"bar": "met", "least_change_taken_as_resolved": "12%"}, "Young's modulus": {"bar": "missed, with an error in a change of 21% (23% among films), against a bar of 11% and 64% for predicting no change", "least_change_taken_as_resolved": "26%"}, "refractive index": {"bar": "missed, with an error in a change of 4.1% among films, against a bar of 3.5% and 19% for predicting no change", "least_change_taken_as_resolved": "7%"}, "dielectric constant κ": {"bar": "missed, with an error in a change of 37% (45% among films), against a bar of 15% and 90% for predicting no change", "least_change_taken_as_resolved": "57%"}, "Tauc gap": {"bar": "missed, with an error in a change of 23%, against a bar of 9% and 39% for predicting no change", "least_change_taken_as_resolved": "26%"}, "mean bond length": {"bar": "missed, with an error in a change of 2.7% among films, against a bar of 2% and 22% for predicting no change", "least_change_taken_as_resolved": "4%"}, "mean coordination number": {"bar": "missed, with an error in a change of 13% (15% among films), against a bar of 10% and 69% for predicting no change", "least_change_taken_as_resolved": "17%"}}}, "atoms_in_the_cell": {"Hf": 26, "O": 67, "Si": 3, "Ta": 2, "Zr": 2}, "density_g_per_cm3": 8.86, "youngs_modulus_gpa": 154.491, "mean_coordination": 6.394, "mean_bond_length_angstrom": 2.09, "formation_energy_ev_per_atom": -3.61, "bulk_modulus_gpa": 125.359, "shear_modulus_gpa": 59.667, "failures": [], "structure_from_the_learned_potential": {"cubic_cell_side_angstrom": 10.632, "positions_angstrom": {"Hf": [[3.413, 9.266, 2.196], [8.394, 5.201, 3.591], [3.02, 5.247, 3.207], [0.404, 6.586, 5.348], [0.403, 7.099, 1.977], [8.224, 5.127, 0.328], [1.564, 9.889, 4.639], [5.577, 6.686, 2.063], [6.189, 10.63, 1.922], [6.226, 3.062, 4.967], [3.423, 1.893, 3.65], [8.843, 1.303, 3.827], [2.77, 5.935, 10.492], [4.785, 10.008, 5.427], [0.596, 3.371, 1.712], [8.424, 2.18, 7.097], [2.68, 1.392, 7.041], [5.488, 3.313, 1.248], [1.627, 8.79, 9.219], [6.055, 6.85, 5.361], [5.404, 3.688, 8.646], [0.187, 10.256, 1.546], [6.907, 10.283, 8.501], [8.471, 8.652, 4.186], [0.422, 3.126, 5.242], [8.916, 7.067, 7.845]], "O": [[9.424, 3.467, 0.659], [7.965, 8.445, 9.048], [3.545, 7.336, 1.392], [9.499, 5.651, 1.805], [9.831, 8.606, 1.309], [4.587, 5.49, 9.3], [1.973, 4.974, 5.852], [4.515, 2.632, 10.075], [7.075, 6.976, 0.474], [9.489, 3.811, 6.633], [4.062, 3.959, 4.785], [4.569, 5.586, 6.687], [4.276, 5.045, 1.46], [7.317, 1.426, 5.392], [10.449, 2.498, 3.307], [10.184, 4.855, 4.46], [6.615, 3.288, 7.09], [7.96, 3.198, 3.713], [4.611, 8.035, 6.508], [4.413, 1.493, 5.503], [0.944, 10.604, 8.048], [1.813, 1.458, 5.061], [6.72, 6.703, 7.514], [3.598, 2.434, 1.604], [2.901, 10.161, 6.299], [3.046, 7.455, 8.82], [1.664, 6.533, 3.687], [1.239, 1.902, 0.557], [2.004, 3.505, 3.393], [4.317, 10.61, 0.777], [7.624, 10.307, 3.247], [7.022, 9.898, 0.111], [1.384, 8.813, 2.591], [3.71, 3.321, 7.36], [6.85, 4.904, 1.98], [7.183, 1.514, 8.951], [0.851, 8.444, 5.723], [9.044, 5.54, 9.201], [1.172, 2.787, 7.207], [1.208, 7.325, 10.579], [10.122, 10.136, 3.845], [4.757, 0.157, 3.353], [1.646, 4.629, 9.517], [6.753, 3.97, 10.175], [5.533, 8.389, 9.405], [9.8, 1.572, 5.615], [4.696, 6.393, 3.862], [3.175, 0.888, 8.92], [9.764, 0.06, 9.99], [0.029, 6.099, 7.327], [1.89, 9.994, 0.183], [2.206, 0.418, 2.723], [5.539, 10.455, 7.263], [5.555, 8.68, 2.01], [9.317, 0.964, 1.705], [8.81, 7.493, 5.907], [6.58, 8.819, 5.157], [1.605, 5.211, 1.508], [8.757, 10.596, 7.538], [6.825, 1.749, 1.091], [7.261, 7.048, 3.475], [6.929, 5.041, 5.062], [9.85, 7.256, 3.697], [9.513, 2.584, 8.856], [5.402, 2.677, 3.178], [3.37, 8.958, 4.182], [10.34, 8.566, 8.484]], "Si": [[6.923, 8.337, 10.293], [3.471, 4.483, 6.22], [10.067, 10.228, 8.451]], "Ta": [[4.869, 7.089, 8.087], [3.06, 1.244, 0.112]], "Zr": [[8.605, 1.724, 10.558], [0.09, 4.194, 8.31]]}}, "structure_relaxed_by_dft": {"cubic_cell_side_angstrom": 10.592, "positions_angstrom": {"Hf": [[3.38, 9.251, 2.167], [8.413, 5.221, 3.589], [3.064, 5.243, 3.276], [0.508, 6.524, 5.302], [0.418, 7.061, 1.968], [8.192, 5.085, 0.324], [1.501, 9.846, 4.608], [5.585, 6.686, 2.101], [6.124, 0.051, 1.93], [6.246, 3.079, 4.915], [3.393, 1.865, 3.642], [8.789, 1.297, 3.773], [2.749, 5.976, 10.47], [4.709, 9.902, 5.396], [0.533, 3.473, 1.713], [8.35, 2.117, 7.055], [2.638, 1.334, 7.018], [5.47, 3.323, 1.234], [1.661, 8.873, 9.188], [6.181, 6.86, 5.424], [5.352, 3.747, 8.564], [0.111, 10.182, 1.534], [6.83, 10.195, 8.474], [8.457, 8.628, 4.139], [0.377, 3.052, 5.214], [8.915, 7.048, 7.802]], "O": [[9.37, 3.415, 0.56], [8.012, 8.42, 9.058], [3.552, 7.326, 1.375], [9.597, 5.47, 1.799], [9.687, 8.522, 1.365], [4.548, 5.539, 9.354], [2.16, 5.13, 5.764], [4.433, 2.697, 10.012], [7.103, 6.95, 0.519], [9.403, 3.751, 6.592], [4.142, 3.911, 4.79], [4.706, 5.425, 6.835], [4.297, 5.039, 1.554], [7.271, 1.401, 5.332], [10.41, 2.481, 3.258], [10.209, 4.829, 4.477], [6.571, 3.248, 7.043], [7.977, 3.206, 3.695], [4.593, 7.883, 6.443], [4.321, 1.408, 5.502], [0.9, 0.055, 7.98], [1.767, 1.404, 5.046], [6.727, 6.689, 7.586], [3.611, 2.446, 1.621], [2.814, 10.03, 6.304], [3.072, 7.545, 8.807], [1.688, 6.562, 3.634], [1.253, 2.043, 0.528], [2.007, 3.508, 3.419], [4.284, 0.019, 0.781], [7.583, 10.273, 3.21], [7.043, 9.9, 0.154], [1.342, 8.788, 2.555], [3.678, 3.247, 7.339], [6.875, 4.879, 1.987], [7.118, 1.475, 8.887], [0.602, 8.448, 5.647], [9.005, 5.525, 9.15], [1.199, 2.862, 7.127], [1.214, 7.391, 10.555], [10.068, 10.107, 3.756], [4.672, 0.112, 3.351], [1.581, 4.7, 9.479], [6.704, 3.991, 10.103], [5.586, 8.387, 9.408], [9.747, 1.497, 5.579], [4.745, 6.376, 3.917], [3.156, 0.814, 8.891], [9.752, 10.592, 9.959], [0.023, 6.031, 7.237], [1.864, 10.022, 0.231], [2.165, 0.43, 2.714], [5.451, 10.333, 7.243], [5.535, 8.678, 1.985], [9.251, 0.964, 1.677], [8.506, 7.419, 5.866], [6.517, 8.839, 5.064], [1.665, 5.228, 1.521], [8.68, 10.502, 7.493], [6.785, 1.766, 1.04], [7.268, 7.041, 3.425], [6.961, 5.029, 5.04], [9.791, 7.146, 3.699], [9.5, 2.462, 8.773], [5.433, 2.561, 3.15], [3.284, 8.893, 4.16], [10.363, 8.53, 8.402]], "Si": [[6.99, 8.328, 10.321], [3.548, 4.449, 6.224], [10.009, 10.177, 8.391]], "Ta": [[4.874, 7.081, 8.117], [3.025, 1.305, 0.116]], "Zr": [[8.553, 1.666, 10.483], [0.044, 4.148, 8.287]]}}, "run_times": ["melt and quench on the learned potential PET-MAD-S 1.6 (with VASP's single points, to correct its pressure), 6 runs (99 to 103 atoms): 5,738 to 6,474 s each on 4 vCPUs (AMD EPYC).", "r²SCAN+rVV10 relaxation in VASP, 6 runs (99 to 103 atoms): 291 to 998 s each on 16 vCPUs (AMD EPYC, Intel Xeon).", "r²SCAN response to a field in VASP, 4 runs (100 to 103 atoms): 879 to 1,998 s each on 16 vCPUs (AMD EPYC, Intel Xeon).", "r²SCAN+rVV10 force constants in VASP, 4 runs (100 to 103 atoms): 489 to 805 s each on 16 vCPUs (AMD EPYC, Intel Xeon).", "r²SCAN+rVV10 elastic constants in VASP, 6 runs (99 to 103 atoms): 813 to 1,565 s each on 16 vCPUs (AMD EPYC, Intel Xeon).", "HSE06 levels in VASP, 4 runs (100 to 103 atoms): 143 to 274 s each on 16 vCPUs (AMD EPYC).", "r²SCAN optical spectrum in VASP, 4 runs (100 to 103 atoms): 564 to 586 s each on 16 vCPUs (AMD EPYC, Intel Xeon)."]}